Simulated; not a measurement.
{"formula": "Na3Tl3CaCl8", "space_group": "R-3m", "property": "spin–orbit splittings at the band edges", "method": {"name": "r²SCAN with spin–orbit coupling", "program": "dft", "known_error": "In our tests on 11 semiconductors with no atom heavier than tellurium, r²SCAN's split-off energies were typically 5% under the measured ones (in Carrier and Wei, arXiv:cond-mat/0403409), while its gaps are usually too narrow, and its spin splittings have had only one test against measurement (Sakano et al., arXiv:1205.3005)."}, "notes": ["The bands, and so the gap, were made self-consistent with spin–orbit coupling, with no atom moved.", "The crystal has an inversion, which with time reversal keeps every level twofold, so no band's spins are split.", "Coordinates of k are in the reciprocal axes of the conventional cell.", "The remaining notes are on the crystal's structure and ground state.", "Without spin–orbit coupling, the gap in r²SCAN+rVV10 of a halide of Tl or Pb is typically about 10% too narrow.", "With spin–orbit coupling a gap in r²SCAN+rVV10 is usually too narrow, so it needn't be nearer the real one than the gap without."], "values": {"r²SCAN_gap_without_the_coupling_eV": 3.31, "r²SCAN_gap_with_the_coupling_eV": 3.14, "valence_top_at": "zone-boundary point k = (0, 0, 1.5)", "conduction_bottom_at": "Γ", "valence_spin_splitting_meV": 0, "valence_spin_splitting_coefficient_α_eV_Å": 0, "conduction_spin_splitting_meV": 0, "conduction_spin_splitting_coefficient_α_eV_Å": 0}, "structure": {"cell": {"a": 8.09, "c": 22.17}, "sites": [["Na", "9d", 0.5, 0, 0.5], ["Tl", "9e", 0.5, 0, 0], ["Ca", "3b", 0, 0, 0.5], ["Cl", "6c", 0, 0, 0.2361], ["Cl", "18h", 0.1622, 0.8378, 0.5684]], "relaxed_in": "r²SCAN+rVV10", "starting_structure": "a calculated one from the Alexandria database"}, "ground_state": {"method": "r²SCAN+rVV10", "program": "dft", "energy_above_hull_meV_per_atom": 36, "magnetic_order": "none"}, "notes_on_the_results": {"notes": ["Without the coupling, neither edge is a threefold level that lies clear of the other bands, so no split-off energy is given."]}, "run_times": {"this_property": ["r²SCAN single point, 2 runs (15 atoms): 6 s (100 k-points) and 10 s (25 k-points) on 4 vCPUs.", "r²SCAN single point with band energies (15 atoms, 25 k-points, bands at 35 k-points): 13 s on 16 vCPUs (Intel Xeon).", "r²SCAN single point with band energies (15 atoms, 25 k-points, bands at 24 k-points): 6 s on 4 vCPUs (AMD EPYC).", "r²SCAN+SOC single point with band energies (15 atoms, 25 k-points, with a search for the band edges over many further k-points): 21 s on 16 vCPUs (Intel Xeon).", "Together these used 11 vCPU-minutes."]}}